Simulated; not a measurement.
{"formula": "Cd4SeS3", "space_group": "R3m", "property": "infrared spectrum", "method": {"name": "r²SCAN+rVV10, from the harmonic vibrations at Γ and the Born charges, with the response to a field in r²SCAN", "program": "dft", "known_error": "In our tests of r²SCAN on 200 measured infrared and Raman lines of 41 crystals, half of the frequencies were within 1.6% and nine in ten within 7%, soft ones worst, but no intensity was compared with a measurement."}, "notes": ["By symmetry, the optical modes are 7A1 + 7E, seen in both Raman and infrared spectra.", "The lines are at their harmonic, transverse frequencies. Stability away from Γ wasn't calculated. Only some are described one by one, mostly the strongest. Intensities are areas, averaged over directions and for a mole of the formula as it's written. A relative one has the largest as 100. Brackets give the direction of the field that is absorbed. Only the main shares of the kinetic energy are given. A line with no motion named may still stretch bonds.", "The remaining notes are on the crystal's structure and ground state.", "The gap in r²SCAN+rVV10 is typically 20 to 30% too narrow, by our tests."], "caution": "The crystal's structure or ground state is in some doubt; see the notes after the results.", "structure": {"cell": {"a": 4.179, "c": 40.997}, "sites": [["Cd", "3a", 0, 0, 0], ["Cd", "3a", 0, 0, 0.2447], ["Cd", "3a", 0, 0, 0.4964], ["Cd", "3a", 0, 0, 0.7481], ["Se", "3a", 0, 0, 0.3091], ["S", "3a", 0, 0, 0.0617], ["S", "3a", 0, 0, 0.5582], ["S", "3a", 0, 0, 0.8099]], "relaxed_in": "r²SCAN+rVV10", "starting_structure": "a calculated one from the Alexandria database"}, "values": {"infrared_active_lines": 14, "strongest_line_cm-1": 232, "its_intensity_km_per_mol": 1063, "total_intensity_km_per_mol": 2026, "highest_polar_longitudinal_frequency_cm-1": 298, "lines": [{"frequency_cm-1": 28, "symmetry": "E (⊥ c)", "relative_intensity": 0, "raman_active": true, "kinetic_energy": "Cd 71%, Se 21%"}, {"frequency_cm-1": 180, "symmetry": "E (⊥ c)", "relative_intensity": 24, "raman_active": true, "kinetic_energy": "Se 61%, Cd 38%", "motion": "stretches Cd–Se"}, {"frequency_cm-1": 190, "symmetry": "A1 (∥ c)", "relative_intensity": 25, "raman_active": true, "kinetic_energy": "Se 62%, Cd 32%", "motion": "stretches Cd–Se"}, {"frequency_cm-1": 232, "symmetry": "E (⊥ c)", "relative_intensity": 100, "raman_active": true, "kinetic_energy": "S 79%, Cd 21%", "motion": "stretches Cd–S"}, {"frequency_cm-1": 247, "symmetry": "E (⊥ c)", "relative_intensity": 2, "raman_active": true, "kinetic_energy": "S 83%, Cd 17%", "motion": "stretches Cd–S"}, {"frequency_cm-1": 253, "symmetry": "A1 (∥ c)", "relative_intensity": 39, "raman_active": true, "kinetic_energy": "S 75%, Cd 16%", "motion": "stretches Cd–S"}, {"frequency_cm-1": 298, "symmetry": "A1 (∥ c)", "relative_intensity": 0, "raman_active": true, "kinetic_energy": "S 93%", "motion": "stretches Cd–S"}], "all_absorbing_lines_cm-1": [28, 32, 38, 93, 98, 134, 180, 190, 232, 240, 247, 253, 296, 298], "their_relative_intensities": [0, 0, 0, 0, 0, 0, 24, 25, 100, 0, 2, 39, 0, 0]}, "ground_state": {"method": "r²SCAN+rVV10", "program": "dft", "energy_above_hull_meV_per_atom": 7, "magnetic_order": "none"}, "notes_on_the_results": {"notes": ["The Born charges, as means over directions and each element's atoms, are 2.19 for Cd, −2.07 for Se and −2.23 for S.", "The remaining notes are on the crystal's structure and ground state.", "Another structure of this formula, one from Alexandria in space group Pmn2_1, lies 5 meV per atom below the crystal."]}, "run_times": {"this_property": ["r²SCAN+rVV10 finite-difference Γ-point phonons with their ground state (8 atoms, 128 k-points): 8.0 min on 16 vCPUs (Intel Xeon).", "r²SCAN DFPT permittivity and Born charges with their ground state (8 atoms, 128 k-points, 576-point k-mesh for the field's response in a reduced basis): 2.1 min on 16 vCPUs (AMD EPYC).", "Together these used 2.7 vCPU-hours."]}}